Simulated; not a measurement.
{"material": "amorphous Hf₃₈La₃₃Si₂₉ oxide", "nominal_atomic_percent": {"Hf": 13.4, "La": 11.64, "O": 64.73, "Si": 10.23}, "how_its_cells_were_made": "The learned potential PET-MAD-S 1.6 cooled 6 melts of about 101 atoms (starting temperature 4500 K) at 98 to 99 K/ps, with its pressure corrected to DFT's, to 45% of their starting temperature, and then to 300 K in a few ps. VASP, in r²SCAN+rVV10 without spin, then relaxed each glass's atoms and volume at 0 K. Springs kept the hot anions from pairing. So fast a quench leaves more disorder than a real glass has, and the composition may really crystallise or unmix.", "cell": "Number 6 of 6. One cell's values scatter about the glass's.", "atoms_in_the_cell": {"Hf": 13, "La": 10, "O": 63, "Si": 11}, "structure": {"method": "A learned potential's quench, last relaxed in r²SCAN+rVV10 by our DFT code.", "cubic_cell_side_angstrom": 11.039, "positions_angstrom": {"Hf": [[6.36, 1.16, 5.72], [1.55, 8.11, 10.53], [5.23, 2.42, 2.93], [0.87, 2.45, 5.66], [1.74, 10.48, 8.12], [6.48, 4.94, 5.47], [3.38, 5.04, 4.38], [4.79, 8.77, 10.04], [3.12, 0.06, 5.04], [7.24, 3.23, 8.21], [6.64, 0.54, 10.87], [8.78, 2.95, 3.83], [8.49, 3.82, 0.07]], "La": [[9.81, 9.54, 6.18], [4.22, 8.1, 2.46], [3.13, 0.09, 1.01], [10.57, 0.46, 10.97], [0.48, 4.12, 9.63], [4.35, 5.87, 8.23], [8.32, 6.65, 8.91], [8.15, 10.47, 3.05], [10.26, 6.04, 4.31], [6.35, 8.85, 6.77]], "O": [[0.79, 10.95, 1.85], [1.38, 5.44, 3.44], [4.18, 1.44, 9.38], [7.1, 1.68, 3.75], [5.31, 10.13, 0.42], [3.41, 10.2, 3.31], [1.66, 4.35, 1.0], [10.55, 8.22, 10.93], [2.38, 3.58, 5.24], [1.33, 0.93, 4.24], [1.82, 1.95, 0.11], [5.65, 1.4, 1.33], [6.91, 5.27, 7.41], [10.93, 0.41, 8.5], [6.32, 8.96, 3.38], [10.26, 0.98, 6.06], [7.02, 5.3, 0.09], [8.58, 8.12, 4.32], [4.3, 7.87, 6.83], [4.81, 10.88, 6.54], [8.15, 7.58, 0.41], [10.44, 10.02, 3.93], [4.64, 1.39, 4.54], [0.05, 2.88, 7.54], [8.41, 8.56, 7.61], [6.02, 7.62, 8.91], [5.47, 7.43, 0.49], [2.1, 0.9, 6.73], [0.65, 8.8, 7.85], [10.4, 6.89, 6.63], [2.37, 9.39, 5.94], [5.94, 1.57, 7.67], [4.5, 5.17, 6.03], [5.28, 4.2, 3.83], [1.97, 6.8, 6.7], [3.23, 2.52, 2.36], [2.8, 3.87, 8.92], [0.66, 6.49, 9.02], [1.45, 10.16, 10.13], [10.56, 3.51, 4.64], [8.27, 10.98, 0.69], [3.18, 7.58, 9.44], [10.16, 2.7, 10.78], [6.9, 6.61, 2.52], [8.63, 1.68, 8.05], [8.76, 4.3, 9.02], [3.14, 8.89, 0.55], [7.57, 10.66, 5.56], [3.69, 10.22, 8.66], [5.37, 3.81, 8.95], [7.2, 3.01, 6.02], [6.39, 6.94, 5.06], [7.25, 2.41, 10.25], [3.23, 7.19, 4.51], [1.57, 6.92, 1.1], [9.8, 5.61, 11.0], [8.47, 3.52, 2.03], [3.58, 5.65, 2.33], [8.23, 4.86, 4.41], [9.9, 1.29, 3.06], [10.0, 6.93, 2.27], [6.07, 10.5, 9.04], [4.02, 3.4, 0.12]], "Si": [[0.14, 0.27, 3.28], [10.12, 1.53, 7.59], [4.89, 0.36, 8.24], [4.07, 3.08, 9.55], [2.65, 3.06, 0.94], [2.98, 7.87, 5.95], [7.14, 7.61, 3.8], [9.75, 7.07, 0.72], [1.99, 5.65, 1.96], [0.63, 7.18, 7.57], [6.85, 6.68, 0.88]]}}, "density": {"method": "The volume that VASP's r²SCAN+rVV10 gave after the learned potential's quench.", "known_error": "It was 4% from the measured density (root mean square) in 45 oxide glasses and dense films.", "g_per_cm3": 6.2}, "thermal_conductivity": {"method": "Calculated by the harmonic theory of Allen and Feldman, in r²SCAN+rVV10 without spin, by our plane-wave PAW DFT code. That relaxed the cell's atoms again at its volume, to 0.003 eV/Å, and found its force constants by perturbation theory, at 500 eV and Γ. They were interpolated to 4×4×4 wavevectors, with the long-ranged forces of the Born charges. A mode's diffusivity sums its couplings to the others by the heat flux, and we gave that sum's delta function a Gaussian's standard deviation of 1.2 meV, which is four spacings of the lower half of the modes. The modes have Bose–Einstein statistics, and the structure is frozen at every temperature. Anharmonicity, the long free paths of sound waves, any electrons' heat and a film's interfaces are left out.", "known_error": "It usually reads low, and it failed its check on films. For about 55 bulk oxide glasses at room temperature, it gave a median 0.8 of the measured value, and 0.65 to 1.1 for eight in ten. About a quarter of those were measured as diffusivities, which we multiplied by our own heat capacities. For 19 oxide and nitride films the median was 0.8 too, but that range was 0.5 to 1.6, and it predicted the changes between one laboratory's films no better than assuming none. In–Zn and In–Ga–Zn oxides read 0.45 to 0.75, and no oxide of Hf or Zr could be checked. Other temperatures are nearly unchecked, and the cold values can be much lower still, as Si₃N₄'s was at 100 K.", "at_300_k_w_per_m_k": 0.668, "along_x_y_and_z_at_300_k_w_per_m_k": [0.655, 0.672, 0.677], "by_temperature_w_per_m_k": {"100 K": 0.365, "150 K": 0.48, "200 K": 0.564, "250 K": 0.624, "300 K": 0.668, "400 K": 0.724, "500 K": 0.757, "600 K": 0.777}}, "dielectric_response": {"method": "Perturbation theory in r²SCAN+rVV10 by our DFT code, on a shifted 2×2×2 mesh, with the ions' part from the harmonic modes at Γ. One soft mode can dominate that part in a cell.", "known_error": "These weren't themselves checked against measurements. In 356 oxide cells both constants were a median 2% above those of a method in VASP, whose static constant erred by about 25% against measured oxides. That one was 1.6 to 1.8 times too high for five of nine films with much La or Zr, and only 0.4 to 0.6 of the four highest measured constants, those of Nb₂O₅, SrTa₂O₆, LaLuO₃ and a bismuth borate.", "electronic_dielectric_constant": 3.58, "static_dielectric_constant": 14.3, "mean_born_charges_e": {"Hf": 4.8, "La": 4.13, "O": -2.22, "Si": 3.31}}, "run_times": ["r²SCAN+rVV10 relaxation, perturbation theory with a field and Allen–Feldman sums in our DFT code (97 atoms): 630 s on 16 vCPUs (AMD EPYC)."]}